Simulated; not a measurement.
{"formula": "CuBSeS", "space_group": "Cc", "property": "Seebeck coefficient against doping and temperature", "of": {"carriers": "electrons"}, "method": {"name": "Boltzmann equation at a constant relaxation time, on r²SCAN's bands with spin–orbit coupling", "program": "The DFT code and BoltzTraP2 26.3.1"}, "notes": ["BoltzTraP2 interpolated the bands from 389 k-points that symmetry leaves distinct, and misses further points near the edges by about 1 meV.", "Each mass is that of one parabolic band with as many electrons and the same conductivity or Seebeck coefficient.", "The values without an axis are for grains of all orientations side by side. In so low a symmetry the axes are the conductivity's principal ones, which are found anew at each doping and temperature.", "While one sign of carrier conducts, the coefficient depends on how the relaxation time changes with energy, and not on its length. The second set of values has scattering in proportion to the density of states, which in doped crystals missed measurements by more, nearly always falling short, and sometimes had the wrong sign.", "Doping only moves the Fermi level in the static crystal's bands, which is crude at 10²¹ per cm³. Phonon drag and polarons are left out, and whether the crystal can be so doped or so heated isn't calculated.", "The remaining notes are on the crystal's structure and ground state.", "r²SCAN puts Cu's and Ag's filled d levels too high, so such a compound's gap is typically 0.6 to 1.1 eV too narrow, and can close."], "caution": "Some of these results are doubtful; see the notes after them.", "values": {"net_doping_per_cm3": [1e+18, 1e+19, 1e+20, 1e+21], "seebeck_coefficient_microvolt_per_K": {"300 K": [-393, -203, -65, -40], "600 K": [-493, -299, -141, -75], "900 K": [-575, -380, -211, -104]}, "seebeck_coefficient_with_scattering_by_density_of_states_microvolt_per_K": {"300 K": [-342, -159, -36, -12], "600 K": [-430, -237, -68, -16], "900 K": [-483, -287, -106, -19]}, "seebeck_coefficient_by_axis_microvolt_per_K": {"best conducting": {"300 K": [-392, -202, -64, -38], "600 K": [-489, -295, -135, -78], "900 K": [-566, -371, -199, -117]}, "second": {"300 K": [-392, -202, -64, -34], "600 K": [-489, -294, -134, -83], "900 K": [-567, -371, -201, -102]}, "third": {"300 K": [-397, -208, -71, -49], "600 K": [-506, -312, -160, -64], "900 K": [-604, -409, -241, -91]}}, "conductivity_over_relaxation_time_1e18_per_ohm_m_s": {"300 K": [0.063, 0.62, 5.8, 51], "600 K": [0.06, 0.6, 5.7, 49], "900 K": [0.057, 0.57, 5.4, 46]}, "conductivity_over_relaxation_time_by_axis_1e18_per_ohm_m_s": {"best conducting": {"300 K": [0.075, 0.74, 6.8, 52], "600 K": [0.07, 0.7, 6.5, 50], "900 K": [0.065, 0.64, 6.1, 47]}, "second": {"300 K": [0.075, 0.74, 6.8, 51], "600 K": [0.07, 0.7, 6.5, 49], "900 K": [0.065, 0.64, 6.0, 46]}, "third": {"300 K": [0.039, 0.39, 3.9, 50], "600 K": [0.039, 0.39, 4.0, 48], "900 K": [0.041, 0.41, 4.2, 45]}}, "undoped_seebeck_coefficient_microvolt_per_K": {"900 K": -258}, "undoped_seebeck_coefficient_with_scattering_by_density_of_states_microvolt_per_K": {"900 K": -632}, "undoped_seebeck_coefficient_by_axis_microvolt_per_K": {"best conducting": {"900 K": 95}, "second": {"900 K": -470}, "third": {"900 K": -653}}, "undoped_conductivity_over_relaxation_time_1e18_per_ohm_m_s": {"900 K": 0.00019}, "undoped_conductivity_over_relaxation_time_by_axis_1e18_per_ohm_m_s": {"best conducting": {"900 K": 0.00025}, "second": {"900 K": 0.00019}, "third": {"900 K": 0.00013}}, "undoped_carriers_of_each_sign_per_cm3": {"900 K": 2100000000000000.0}, "fermi_level_above_the_conduction_band_bottom_eV": {"300 K": [-0.05, 0.02, 0.16, 0.45], "600 K": [-0.16, -0.04, 0.14, 0.44], "900 K": [-0.3, -0.12, 0.1, 0.42]}, "conductivity_mass_in_electron_masses": {"300 K": [0.45, 0.45, 0.49, 0.55], "600 K": [0.47, 0.47, 0.5, 0.58], "900 K": [0.5, 0.5, 0.52, 0.61]}, "seebeck_mass_in_electron_masses": {"300 K": [0.46, 0.46, 0.48, 1.3], "600 K": [0.5, 0.5, 0.6, 1.3], "900 K": [0.63, 0.64, 0.76, 1.3]}, "highest_power_factor_over_relaxation_time_1e10_W_per_m_K2_s": {"300 K": 9.2, "600 K": 28, "900 K": 50}, "doping_at_that_power_factor_per_cm3": {"300 K": 6e+20, "600 K": 8e+20, "900 K": 9e+20}, "seebeck_coefficient_at_that_power_factor_microvolt_per_K": {"300 K": -52, "600 K": -86, "900 K": -111}, "with_a_coefficient_of_at_least_100_microvolt_per_K": {"highest_power_factor_over_relaxation_time_1e10_W_per_m_K2_s": {"300 K": 2.9, "600 K": 26}, "doping_at_that_power_factor_per_cm3": {"300 K": 3e+19, "600 K": 5e+20}, "seebeck_coefficient_at_that_power_factor_microvolt_per_K": {"300 K": -132, "600 K": -101}}, "gap_of_these_bands_eV": 1.64}, "structure": {"cell": {"a": 7.272, "b": 7.272, "c": 5.846, "beta": 127.08}, "sites": [["Cu", "4a", 0, 0.137, 0], ["B", "4a", 0.0228, 0.385, 0.5011], ["Se", "4a", 0.165, 0.1479, 0.7502], ["S", "4a", 0.1161, 0.4019, 0.2516]], "relaxed_in": "r²SCAN", "starting_structure": "a calculated one from the Open Quantum Materials Database"}, "ground_state": {"method": "r²SCAN", "program": "dft", "energy_above_hull_meV_per_atom": 35, "magnetic_order": "none"}, "notes_on_the_results": {"notes": ["The bands have a gap of 1.64 eV, against a gap of 1.65 eV without spin–orbit coupling.", "Within 0.3 eV of their bottom, the conduction bands have minima at Γ (one valley) and at a point near k = (0.25, 0.25, −0.62) (4 valleys, 0.28 eV higher). Here k is in the reciprocal axes of the conventional cell. Valleys with a barrier of under 15 meV between them count as one.", "The undoped values hang on the gap, and the coefficient above all on the assumption that electrons and holes have the same relaxation time. At 900 K they hold only for a perfect crystal, since a real one's defects can outnumber so few carriers. At 900 K the coefficient can be tens of μV/K off, since the sums count no state over 18 kT from the Fermi level. At 300 and 600 K the gap is too wide for the sums to give them.", "The highest power factor is sought among the dopings of 10¹⁷ to 10²¹ per cm³ that give the coefficient the carriers' own sign, and leave the Fermi level within 0.5 eV of the gap. At 300 and 600 K its coefficient is under 100 μV/K in size, so the carriers' own conduction of heat would leave a poor thermoelectric."], "on_the_method": {"known_error": "In our only tests with gaps over 1 eV in r²SCAN, on three oxides and TiCoSb, whose gaps reach 2.2 eV, it fell short of all 14 measured coefficients, typically by a third."}}, "run_times": {"this_property": ["r²SCAN+SOC single point with band energies, 3 runs (8 atoms, 75 k-points): from 25 s (bands at 91 k-points) to 36 s (bands at 163 k-points) on 16 vCPUs (AMD EPYC), summing to 89 s.", "r²SCAN+SOC single point with band energies (8 atoms, 75 k-points, bands at 5 k-points): 24 s on 4 vCPUs (AMD EPYC).", "BoltzTraP2, band interpolation and Boltzmann transport (8 atoms, 16 bands, 389 irreducible k-points): 37 s on 4 vCPUs (AMD EPYC).", "BoltzTraP2, band interpolation and search for valleys (8 atoms, 16 bands, 389 irreducible k-points): 25 s on 4 vCPUs (AMD EPYC).", "Together these used 29 vCPU-minutes."]}}